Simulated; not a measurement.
{"formula": "AgMnP2Se6", "space_group": "C2", "property": "magnetic ground state among collinear orders", "method": {"name": "r²SCAN+rVV10", "program": "dft", "known_error": "On metals of V to Ni other than oxides and halides in our tests, it told rightly whether a magnet has a net moment or is an antiferromagnet in 82 of 96, made strong magnets' net moments 14% too large on average, and gave moments to 13 of 22 that have no magnetic order. Its competing phases and elements may have used any of our builds. Put on one zero, their energies agreed within 0.13 meV per atom in nine of ten, but about one magnetic run in fifty ended in another state."}, "notes": ["The moments are spins alone, and a site's is that within a sphere whose radius is about 0.4 of its atom's shortest bond.", "A label such as Se2 counts that element's sites, in the structure's order.", "The polarisation is averaged over about 0.1 eV.", "Without a U, r²SCAN+rVV10 can turn an insulating sulfide or selenide with moments into a metal, as r²SCAN did GaV₄S₈ in our tests, though most such metals had no gap in HSE06 either.", "r²SCAN+rVV10 can give a metal moments that are too large, or that the real one lacks, and can choose the wrong order."], "caution": "Some of these results are doubtful; see the notes after them.", "structure": {"cell": {"a": 6.338, "b": 11.036, "c": 7.018, "beta": 106.5}, "sites": [["Ag", "2a", 0, 0, 0], ["Mn", "2a", 0, 0.3327, 0], ["P", "4c", 0.0527, 0.6657, 0.1658], ["Se", "4c", 0.2269, 0.4946, 0.2576], ["Se", "4c", 0.2347, 0.3254, 0.7474], ["Se", "4c", 0.2491, 0.1791, 0.2548]], "relaxed_in": "r²SCAN+rVV10", "starting_structure": "a calculated one, made by putting other elements into a structure from the Materials Project or the Crystallography Open Database and relaxing it with the learned potential PET-OMat"}, "values": {"magnetic_order": "ferromagnetic", "kind_of_order_is_decided_in_this_method": true, "net_moment_μB_per_formula_unit": 4.0, "magnetisation_T": 0.2, "site_moments_μB": {"Ag": -0.05, "Mn": 4.08, "Se2": -0.04, "Se3": -0.03}, "spin_polarisation_at_fermi_level_percent": 100, "whole_band_gap_of_the_insulating_spin_eV": 1.59, "list_of_orders": [{"order": "parallel spins", "energy_meV_per_magnetic_atom": 0}, {"order": "spins opposed in none of the Mn–Mn pairs at 6.34 Å, none at 6.36 Å and half at 7.02 Å", "energy_meV_per_magnetic_atom": 13.2}, {"order": "spins opposed in all of the Mn–Mn pairs at 6.34 Å, half at 6.36 Å and all at 7.02 Å", "energy_meV_per_magnetic_atom": 27}, {"order": "spins opposed in none of the Mn–Mn pairs at 6.34 Å, none at 6.36 Å and all at 7.02 Å", "energy_meV_per_magnetic_atom": 30}]}, "ground_state": {"method": "r²SCAN+rVV10", "program": "dft", "energy_above_hull_meV_per_atom": 0}, "notes_on_the_results": {"notes": ["By their coarse meshes of k-points, the list's energies can be several meV off.", "This is the lowest state found from 11 collinear starts. The list's distances and energies, per Mn, are from rougher runs with fewer k-points, on the structure relaxed from parallel spins. With the two compared states relaxed and with the full k-points, the best other state (spins opposed in all of the pairs at 6.34 Å, half at 6.36 Å and all at 7.02 Å) lies 6.9 meV per Mn higher. The list leaves out further states, from +30 up.", "The best other state, which lay at +27 meV per Mn in the rougher runs, has relaxed into a structure that differs from the ground state's by a strain of up to 2.5% and shifts of up to 0.08 Å. A start with parallel spins that is relaxed from there reaches no clearly lower form.", "It is a half-metal, with its gap in the minority spin."]}}